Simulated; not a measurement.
{"formula": "GeS2", "space_group": "P4_2/nmc", "property": "point defect", "of": {"defect": "interstitial H"}, "method": {"name": "r²SCAN+rVV10 supercell at one k-point, searched from several starting structures in PBEsol, corrected for its size, and set against HSE06's band edges", "program": "VASP 6.6.1, with our DFT code for the band edges and the permittivity, and pydefect 0.10.1 for the correction"}, "notes": ["Charges from +1 to −1 were calculated, in a supercell of 48 atoms whose images lie 9.8 Å apart. There, at one mean-value k-point, away from Γ, VASP relaxed eleven defect structures with PBEsol, and then, with r²SCAN+rVV10, the best at each charge that the defect held. A relaxation stops, often at its first step in the second functional, once it is predicted to gain under 4 meV more in the first or 8 meV in the second, and that gain is counted. One that runs out of steps may have up to 50 meV left. The size correction (after Kumagai and Oba) uses a static permittivity of 5.2 to 10.1 by axis.", "Only the nearest neighbours are listed, so longer bonds may be left out.", "The remaining notes are on the crystal's structure and ground state.", "A real form can lie above another if it is made at high pressure or temperature. DFT can also misrank two forms, as r²SCAN puts rutile above anatase, and hcp Co above bcc.", "The gap in r²SCAN+rVV10 is typically 20 to 30% too narrow, by our tests."], "caution": "Some of these results are doubtful; see the notes after them.", "values": {"host_band_gap_eV": 2.26, "stable_charges": null, "transition_levels": [{"charges": "+1/0", "above_valence_band_eV": null, "below_conduction_band_eV": null}, {"charges": "0/-1", "above_valence_band_eV": null, "below_conduction_band_eV": null}], "formation_energy_with_fermi_level_at_valence_band_top_eV": {"+1": -0.03, "0": null, "-1": 3.48}, "formation_energy_with_fermi_level_in_mid_gap_eV": null, "growth_for_these_energies": {"favours_the_defect": "most", "chemical_potentials_from_elements_at_0_K_eV": {"H": -0.71}, "in_equilibrium_with": ["H₂ gas at 1000 K and 1 bar"]}, "unpaired_electrons": {"+1": 0, "0": 1, "-1": 0}}, "structure": {"origin_choice": 2, "cell": {"a": 3.476, "c": 11.006}, "sites": [["Ge", "2a", 0.75, 0.25, 0.75], ["S", "4d", 0.25, 0.25, 0.1221]], "relaxed_in": "r²SCAN+rVV10", "starting_structure": "a calculated one from the Materials Project"}, "ground_state": {"method": "r²SCAN+rVV10", "program": "our DFT code", "energy_above_hull_meV_per_atom": 26, "magnetic_order": "none"}, "notes_on_the_results": {"notes": ["Aligned by the mean electrostatic potential, HSE06's valence-band top lies 0.46 eV below r²SCAN+rVV10's, and its conduction-band bottom 0.25 eV above r²SCAN+rVV10's, whose gap is 1.56 eV with the supercell's settings. Unless it is said below, a deep level stays put while those edges move, so its depth changes by that edge's shift.", "The charges' crossing (+1/−1) lies 1.76 eV above the valence-band top.", "At a charge of +1, it has 1 S at 1.46 Å. At a charge of −1, it has 1 S at 1.36 Å. At a charge of 0 the defect has the localised electron. 32% of its orbital is on one Ge, with 52% in all on four S nearby. The Ge's 4 bonds to S, of 2.21 to 2.35 Å, lengthen by between 0.07 and 0.28 Å.", "The following capture's numbers are only for information, and aren't settled, since the energy of one of its two charges isn't. At a charge of 0 the defect can capture a hole from the valence-band top, which frees 1.60 eV. The atoms then move, by 4.2 amu^½ Å in mass-weighted distance, and give 0.78 eV to phonons, so the emission peaks at 0.82 eV. Of that relaxation, 0.12 eV is the correction for the cell's size, mostly for the ions' polarisation beyond it. The motion and its forces are only those within the cell. By the forces that set off that motion, the phonons' mean energy is 39 meV, and so the Huang–Rhys factor is 20. That makes the band 0.41 eV wide at half its height in the cold, and 0.52 eV at 300 K. The two states' parabolas cross 0.21 eV up, which is the classical barrier to capture without light. Any error in HSE06's gap passes into these energies.", "At a charge of 0 the electron is loosely trapped. In our tests such ones came out up to 1.1 eV deeper than in HSE06, so that charge's energy and levels aren't settled. That charge may be the lowest in mid-gap, so the energy there isn't settled. H is bonded at −1 as it is at +1, so it isn't a hydride there, and the two electrons are on the host.", "These numbers aren't settled, and are only for information. The charges that came out stable are +1, 0 and −1. With the Fermi level at the valence-band top, the formation energy came out at 1.57 eV at a charge of 0. A localised carrier's energy is from an orbital of the distorted cell without it, and moves with its band edge from r²SCAN to HSE06. Counted from the valence-band top, the runs put the level (+1/0) at 1.60 eV and the level (0/−1) at 1.91 eV. In mid-gap the formation energy came out at 1.10 eV.", "H₂ is taken as no richer than at 1000 K and 1 bar, and all else is at 0 K. Steam and hydrogen's other gaseous compounds are counted only as solids at 0 K, so in a crystal that hydrogen reduces easily the true formation energy is higher. With the Fermi level less than 0.03 eV above the valence-band top its energy is below zero, so it would form until it had pushed the Fermi level back.", "The remaining notes are on the crystal's structure and ground state.", "The crystal lies 26 meV per atom above another structure of this formula, a measured one (COD 1528803) in space group I-42d, whose strongest bonds, judged by their lengths, form a three-dimensional network."], "on_the_method": {"known_error": "This sort of defect wasn't checked systematically, but donors' levels deeper than 0.1 eV were 0.4 eV from measured ones on average, and anion vacancies' 0.6 eV; formation energies were 0.5 eV off for Schottky and Frenkel pairs, nearly all in halides, and a like calculation of neutral oxygen vacancies was 0.8 eV off."}}, "run_times": {"this_property": ["Our DFT code, r²SCAN single point, 2 runs (6 atoms): 6 s (64 k-points) and 7 s (288 k-points) on 4 vCPUs (AMD EPYC).", "Our DFT code, r²SCAN single point with band energies, 2 runs (6 atoms, 64 k-points): 7 s (bands at 21 k-points) and 8 s (bands at 67 k-points) on 4 vCPUs (AMD EPYC).", "Our DFT code, HSE06 single point with band energies (6 atoms, 98 k-points, bands at 4 k-points): 30 s on 16 vCPUs (AMD EPYC).", "Our DFT code, r²SCAN single point with band energies (6 atoms, 144 k-points, bands at 4 k-points): 6 s on 4 vCPUs (AMD EPYC).", "Our DFT code, r²SCAN DFPT Γ-point phonons, permittivity and Born charges with their ground state (6 atoms, 128 k-points, 432-point k-mesh for the density and further k-points of its own for the field's response): 29 s on 16 vCPUs (AMD EPYC).", "pydefect, finite-size charge corrections, 16 runs: 2 to 4 s each on 4 vCPUs (AMD EPYC), summing to 42 s.", "Its runs, timed or not, include those on the perfect crystal, and any on an element, but not those behind its hull of competing phases."]}}